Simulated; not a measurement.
{"formula": "Sc7PBr12", "space_group": "R-3", "property": "refractive index and optical absorption", "method": {"name": "r²SCAN+rVV10 by independent particles, moved to HSE06's gap, without excitons, local fields, phonons or spin–orbit coupling", "program": "dft"}, "notes": ["Coordinates of k are in the reciprocal axes of the conventional cell."], "caution": "Some of these results are doubtful; see the notes after them.", "values": {"refractive_index_at_589_nm": null, "onset_of_direct_absorption_at_1_per_μm_eV": null}, "structure": {"cell": {"a": 13.797, "c": 9.287}, "sites": [["Sc", "3a", 0, 0, 0], ["Sc", "18f", 0.0463, 0.164, 0.3516], ["P", "3b", 0, 0, 0.5], ["Br", "18f", 0.022, 0.5871, 0.1633], ["Br", "18f", 0.0514, 0.1803, 0.837]], "relaxed_in": "r²SCAN+rVV10", "starting_structure": "a guess, made by putting other elements into another crystal's structure, and relaxing or resizing it with learned potentials"}, "ground_state": {"method": "r²SCAN+rVV10", "program": "dft", "energy_above_hull_meV_per_atom": 0, "magnetic_order": "none"}, "notes_on_the_results": {"notes": ["The unshifted direct gap is under 0.15 eV. The dipoles grow as one over that gap, and a shift doesn't shrink them, so the absorption near the edge can be far too high. So none of the figures in these notes is given as a value.", "Optical spectrum by independent particles, in the DFT code with r²SCAN+rVV10, without excitons, local fields, phonons or spin–orbit coupling. Every transition is moved up by 0.21 eV, which makes the least direct gap 0.30 eV, as in HSE06. That is also its band gap.", "The transition across r²SCAN+rVV10's least direct gap, at the zone-boundary point k = (0.5, 0, 0.5), is weak: its Kane energy 2|p|²/m is 0.03 eV, as a mean over polarisations (0.01 across c and 0.07 along c). No transition at that point up to 3.0 eV higher has a mean Kane energy of 1 eV.", "Averaged over polarisations, absorption reaches 1 per μm (10⁴ cm⁻¹) at 0.30 eV, which is at the band gap of 0.30 eV, and 10 per μm at 0.63 eV. At 589 nm (2.10 eV) it is 52 per μm.", "Some polarisation reaches 1 per μm at 0.30 eV, and at 0.54 eV all of them do, a spread of 0.24 eV. By axis, it is first reached at 0.54 eV across c and 0.30 eV along c.", "Up to 7 eV, the mean ε₂, smoothed by 0.1 eV, has 6 peaks, of which the lowest in energy and the most prominent are 13 at 0.7 eV, 13 at 1.9 eV, 4.8 at 5.4 eV and 5.5 at 6.6 eV.", "With the ions held, the mean permittivity is 14.74 in the static limit, for a long-wave index of 3.84 and a birefringence of 2.087. At 589 nm the mean refractive index is 2.16 (2.09 across c and 2.38 along c), with a birefringence of 0.284. That photon's energy lies above the direct gap, so the index there is the real part of a complex one, and can change fast with the wavelength. The mean index doesn't rise from 656 nm to 486, where it is 3.08 and 0.85, so it has no Abbe number.", "Sunlight (AM1.5G) offers 69.0 mA/cm² above the band gap of 0.30 eV, of which a film 500 nm thick on a mirror, with no reflection at its front, absorbs 61.9. With only the radiative loss of a perfect absorber with that gap, the film's efficiency would be 4.4%.", "The shift exceeds the gap that it corrects, so the strength of the absorption near the edge is uncertain.", "The remaining notes are on the crystal's structure and ground state.", "In r²SCAN+rVV10, a gap as narrow as this crystal's is often half the real one, or less."], "on_the_method": {"known_error": "Our tests don't cover a spectrum that fails its checks."}}, "run_times": {"this_property": ["HSE06 single point with band energies, 2 runs (20 atoms, 28 k-points): 66 s (bands at 7 k-points) and 69 s (bands at 3 k-points) on 16 vCPUs (Intel Xeon).", "r²SCAN+rVV10 single point with independent-particle optics (20 atoms, 5×5×5 k-mesh, 211 bands, k·p interpolation between the k-points): 64 s on 16 vCPUs (Intel Xeon).", "r²SCAN+rVV10 single point with independent-particle optics (20 atoms, 5×5×5 k-mesh, 1 k-point for the optics, 61 empty bands): 29 s on 16 vCPUs (Intel Xeon).", "Together these used 61 vCPU-minutes."]}}